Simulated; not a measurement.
{"formula": "Ti5Cr", "space_group": "Cmmm", "property": "plasma frequency and Fermi velocity", "method": {"name": "r²SCAN", "program": "The DFT code and BoltzTraP2 26.3.1", "known_error": "In our tests on 28 metals, its plasma frequencies missed the measured ones by 13% in the median and were mostly too high, most of all in the magnets Fe and FeSn, at 1.7 and 2.6 times the measured."}, "notes": ["BoltzTraP2 interpolated the bands from 438 irreducible k-points. The sums over the Fermi surface are at 300 K, without spin–orbit coupling. The plasma frequency is Drude's, unscreened. All electrons are taken to have one mean free path λ, which isn't calculated. Correlations that make electrons heavier are left out.", "These are the figures of the magnetic order that is given, and can change much with that order.", "The remaining notes are on the crystal's structure and ground state.", "r²SCAN puts the magnetic metals Cr, Fe and Co too low in energy beside many of their compounds, so one that has been made can seem unstable, most of all where that element is among its competing phases.", "r²SCAN can give a metal moments that are too large, or that the real one lacks, and can choose the wrong order."], "structure": {"cell": {"a": 4.59, "b": 13.758, "c": 3.234}, "sites": [["Ti", "2a", 0, 0, 0], ["Ti", "4i", 0, 0.3367, 0], ["Ti", "4j", 0, 0.1655, 0.5], ["Cr", "2c", 0.5, 0, 0.5]], "relaxed_in": "r²SCAN", "starting_structure": "a calculated one from the Alexandria database"}, "values": {"plasma_frequency_eV": 2.96, "rms_fermi_velocity_1e5_m_per_s": 2.68, "resistivity_times_mean_free_path_1e-16_ohm_m2": 16.2, "lowest_plasma_frequency_eV": 2.78, "highest_plasma_frequency_eV": 3.28, "resistivity_times_mean_free_path_along_best_axis_1e-16_ohm_m2": 13.4, "resistivity_times_mean_free_path_along_worst_axis_1e-16_ohm_m2": 18.5}, "ground_state": {"method": "r²SCAN", "program": "dft", "energy_above_hull_meV_per_atom": 56, "magnetic_order": "antiferromagnetic"}, "notes_on_the_results": {"notes": ["The plasma frequency is 3.28 eV along c, 2.79 along a and 2.78 along b, with a root mean square of 2.96. On their own k-mesh, these sums have 0.79 states per eV and atom at the Fermi level.", "The resistivity times λ is 13.4 × 10⁻¹⁶ Ω m² along c, 17.7 along a and 18.5 along b, with a harmonic mean of 16.2."]}, "run_times": {"this_property": ["r²SCAN single point with band energies, 5 runs (12 atoms, 480 k-points, spin-polarised): from 23 s (bands at 66 k-points) to 50 s (bands at 320 k-points) on 16 vCPUs (AMD EPYC), summing to 3.2 min.", "BoltzTraP2, band interpolation and Boltzmann transport, 3 runs (12 atoms): from 6 s (24 bands, 66 irreducible k-points) to 8 s (26 bands, 438 irreducible k-points) on 4 vCPUs (AMD EPYC), summing to 21 s.", "Together these used 53 vCPU-minutes."]}}